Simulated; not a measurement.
{"formula": "C6H7NO3", "space_group": "P2_1/m", "property": "electric field gradients and quadrupole couplings", "method": {"name": "r²SCAN+rVV10", "program": "dft", "known_error": "In our tests on 74 crystals, 83 quadrupole couplings of various elements lay typically 10% from the measured ones, and within 25% four times in five, though small ones can be far off."}, "notes": ["The gradients are for atoms at rest. Vzz is the tensor's principal value of largest size. A coupling is the size of eQVzz/h, for the isotope's tabulated quadrupole moment Q (Stone, IAEA, INDC(NDS)-0833, 2021). A site's number counts its element's sites in the structure's order.", "Our tests had no ²H, and no ¹⁴N in a molecule. Where water or a CH₃, NH₃ or NH₄ group turns, a measured coupling is an average, and can be far smaller.", "The remaining notes are on the crystal's structure and ground state.", "In a crystal of molecules, the gap in r²SCAN+rVV10 was typically 35 to 45% narrower than by G₀W₀ in our tests."], "caution": "Some of these results are doubtful; see the notes after them.", "values": {"sites": {"C1": {"Vzz_1e21_V_per_m2": 2.97, "asymmetry": 0.91}, "C2": {"Vzz_1e21_V_per_m2": -2.89, "asymmetry": 0.63}, "C3": {"Vzz_1e21_V_per_m2": 2.8, "asymmetry": 0.48}, "C4": {"Vzz_1e21_V_per_m2": 1.98, "asymmetry": 0.39}, "C5": {"Vzz_1e21_V_per_m2": 1.19, "asymmetry": 0.36}, "C6": {"Vzz_1e21_V_per_m2": 5.5, "asymmetry": 0.1}, "H1": {"Vzz_1e21_V_per_m2": 2.75, "asymmetry": 0.04, "isotope": "2H", "quadrupole_coupling_size_MHz": 0.19, "highest_NQR_line_MHz": 0.144}, "H2": {"Vzz_1e21_V_per_m2": 2.89, "asymmetry": 0.04, "isotope": "2H", "quadrupole_coupling_size_MHz": 0.199, "highest_NQR_line_MHz": 0.152}, "H3": {"Vzz_1e21_V_per_m2": 2.71, "asymmetry": 0.1, "isotope": "2H", "quadrupole_coupling_size_MHz": 0.187, "highest_NQR_line_MHz": 0.145}, "H4": {"Vzz_1e21_V_per_m2": 2.73, "asymmetry": 0.1, "isotope": "2H", "quadrupole_coupling_size_MHz": 0.188, "highest_NQR_line_MHz": 0.146}, "H5": {"Vzz_1e21_V_per_m2": 2.77, "asymmetry": 0.04, "isotope": "2H", "quadrupole_coupling_size_MHz": 0.191, "highest_NQR_line_MHz": 0.145}, "O1": {"Vzz_1e21_V_per_m2": -14.5, "asymmetry": 0.08, "isotope": "17O", "quadrupole_coupling_size_MHz": 8.97, "highest_NQR_line_MHz": 2.69}, "O2": {"Vzz_1e21_V_per_m2": 15.2, "asymmetry": 0.38, "isotope": "17O", "quadrupole_coupling_size_MHz": 9.41, "highest_NQR_line_MHz": 2.75}, "O3": {"Vzz_1e21_V_per_m2": 16.7, "asymmetry": 0.27, "isotope": "17O", "quadrupole_coupling_size_MHz": 10.3, "highest_NQR_line_MHz": 3.05}, "N": {"Vzz_1e21_V_per_m2": 11.9, "asymmetry": 0.75, "Vzz_axis": "towards a neighbouring O", "isotope": "14N", "quadrupole_coupling_size_MHz": 5.88, "highest_NQR_line_MHz": 5.51}}}, "structure": {"cell": {"a": 5.76, "b": 6.021, "c": 8.725, "beta": 92.22}, "sites": [["C", "2e", 0.0572, 0.25, 0.254], ["C", "2e", 0.1182, 0.25, 0.0924], ["C", "2e", 0.2747, 0.25, 0.8682], ["C", "2e", 0.3294, 0.25, 0.0281], ["C", "2e", 0.435, 0.25, 0.7392], ["C", "2e", 0.763, 0.25, 0.4314], ["H", "2e", 0.3362, 0.25, 0.6303], ["H", "2e", 0.4989, 0.25, 0.0852], ["H", "2e", 0.5749, 0.25, 0.4248], ["H", "4f", 0.17, 0.6019, 0.5105], ["H", "4f", 0.452, 0.6042, 0.2551], ["O", "2e", 0.2042, 0.25, 0.3578], ["O", "2e", 0.8299, 0.25, 0.273], ["O", "2e", 0.947, 0.25, 0.9832], ["N", "2e", 0.0483, 0.25, 0.8402]], "relaxed_in": "r²SCAN+rVV10", "starting_structure": "a measured one from the Crystallography Open Database"}, "ground_state": {"method": "r²SCAN+rVV10", "program": "dft", "energy_above_hull_meV_per_atom": 318, "magnetic_order": "none"}, "notes_on_the_results": {"notes": ["By Löwdin's projections, N's p orbital along the axis of Vzz holds 0.83 electrons, and the two across it 1.39 each on average. These counts move charge from anions to cations, so they compare only between sites with like neighbours, and to about 0.03 electron. In our tests such counts followed large changes of a gradient, but not always those of about 10%.", "Where the asymmetry is near 1, Vzz's sign and axis say little.", "The remaining notes are on the crystal's structure and ground state.", "Its volume ends 7% smaller than in the measured structure from which it began. The calculation leaves out thermal and zero-point expansion."]}, "run_times": {"this_property": ["r²SCAN+rVV10 single point with electric field gradients (34 atoms, 126 k-points): 10 s on 16 vCPUs (AMD EPYC).", "r²SCAN+rVV10 single point (34 atoms, 126 k-points): 10 s on 16 vCPUs (AMD EPYC).", "Together these used 5.3 vCPU-minutes."]}}